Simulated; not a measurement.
{"formula": "SrBe2F6", "space_group": "C2/c", "property": "orbital make-up of the electronic states", "method": {"name": "r²SCAN, with Löwdin's projections of the states", "program": "our DFT code", "known_error": "In our tests on 61 crystals, our DFT code and VASP agreed within 0.05 eV on a centre and 1 point on a share nine times in ten, but another choice of orbitals often changes a share by 10 to 60% of itself, and typically moves a centre by 0.1 eV, or by 0.3 for an early metal's d and 0.7 for a metal's p."}, "notes": ["Our DFT code projects the states on free atoms' orbitals, made orthogonal by Löwdin's method, and our own script averages over energy, so counts and shares are approximate.", "A shell's centre is the mean energy of the middle 80% of its filled states, over all its element's atoms, and its marks are the means around their 10% and 90% points. Its count includes its share of the bonds, so a formally empty shell has one too.", "What a shell has below the lowest energy that is counted, as in the 2s bands of N, O and F, is left out, so its count can be short.", "Energies are from the valence-band top, and states are counted down to −12 eV. A shell may have gaps between its marks, so its centre is a mean and needn't be a level. Weight in a distant band can pull a mark far out, and the centre too.", "The shares of the highest filled and the lowest empty state are means over any states that are degenerate with them. Those within 0.3 eV can differ, since a flatter band nearby can outweigh that state.", "The empty d shell of Sr is projected on for the shares, and not for the counts.", "The d shell of Sr is wide enough to take in part of the neighbours' states, so its weight in the filled states can be too high.", "The remaining notes are on the crystal's structure and ground state.", "The gap of a halide in r²SCAN is typically 25 to 35% too narrow, by our tests."], "caution": "Some of these results are doubtful; see the notes after them.", "values": {"filled_shells": {"F 2p": {"electrons_per_atom": 5.7, "centre_eV": -1.98, "lower_mark_eV": -4.0, "upper_mark_eV": -0.6}}, "shares_within_0.3_eV_of_the_valence_band_top_percent": {"F 2p": 99, "the rest": 1}, "shares_within_0.3_eV_of_the_conduction_band_bottom_percent": {"Sr 4d": 5, "F 2p": 1, "the rest": 94}, "shares_of_the_highest_filled_state_percent": {"F 2p": 99, "Sr 4d": 1, "the rest": 1}, "shares_of_the_lowest_empty_state_percent": {"Sr 4d": 4, "the rest": 96}}, "structure": {"cell": {"a": 11.274, "b": 9.219, "c": 4.852, "beta": 125.36}, "sites": [["Sr", "4e", 0, 0.1854, 0.25], ["Be", "8f", 0.1974, 0.4326, 0.0198], ["F", "8f", 0.139, 0.0431, 0.7749], ["F", "8f", 0.1329, 0.4386, 0.628], ["F", "8f", 0.1582, 0.2947, 0.1161]], "relaxed_in": "r²SCAN", "starting_structure": "a calculated one from the Alexandria database"}, "ground_state": {"method": "r²SCAN", "program": "our DFT code", "energy_above_hull_meV_per_atom": 55, "magnetic_order": "none"}, "notes_on_the_results": {"notes": ["The rest of the states lies in shells that aren't named, such as most elements' outer s, or in no orbital, as between the atoms. At the conduction-band bottom it is so large that the named shells are a poor description. Most metals' empty p shells aren't projected on, so their neighbours' counts and shares take in part of that weight.", "The remaining notes are on the crystal's structure and ground state.", "The crystal's relaxation moved far from the starting structure."]}, "run_times": {"this_property": ["Our DFT code, r²SCAN single point with density of states, 2 runs (18 atoms, 96 k-points, 972-point k-mesh for the density of states): 41 to 43 s each on 16 vCPUs (Intel Xeon).", "Of these, the runs added for the analysis of the shells (methods run: r²SCAN) used 11 vCPU-minutes.", "Of these, the runs added for the analysis of the band edges (methods run: r²SCAN) used 11 vCPU-minutes.", "A calculation may also rest on runs that weren't added for it."]}}